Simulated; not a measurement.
{"formula": "CsSrH2F", "space_group": "P4/mmm", "property": "band gap", "method": {"name": "HSE06, without phonons or spin–orbit coupling, but for the values that name the coupling", "program": "dft", "known_error": "In our tests on 150 semiconductors to which it gave 1 to 4 eV, HSE06 missed the measured gap by 0.3 eV on average, and was up to about 1 eV too narrow in ionic ones."}, "values": {"band_gap_eV": 3.76, "gap_type": "direct", "valence_top_at": "M", "conduction_bottom_at": "M", "least_direct_gap_eV": 3.76, "band_gap_with_spin_orbit_eV": 3.76}, "structure": {"cell": {"a": 4.845, "c": 4.767}, "sites": [["Cs", "1a", 0, 0, 0], ["Sr", "1d", 0.5, 0.5, 0.5], ["H", "2e", 0, 0.5, 0.5], ["F", "1c", 0.5, 0.5, 0]], "relaxed_in": "r²SCAN", "starting_structure": "a calculated one from the Alexandria database"}, "ground_state": {"method": "r²SCAN", "program": "dft", "energy_above_hull_meV_per_atom": 30, "band_gap_eV": 3.18, "magnetic_order": "none"}, "notes_on_the_results": {"notes": ["Spin–orbit coupling doesn't change the gap in r²SCAN on this structure, and so is taken not to change HSE06's."]}, "run_times": {"this_property": ["HSE06 single point with band energies (5 atoms, 54 k-points, bands at 2 k-points): 7 s on 16 vCPUs (Intel Xeon).", "r²SCAN+SOC single point with band energies (5 atoms, 5×5×5 k-mesh, with a search for the band edges over many further k-points): 5 s on 16 vCPUs (AMD EPYC).", "Together these used 3.2 vCPU-minutes.", "Of these, the runs added for a study of the band edges with spin–orbit coupling (methods run: r²SCAN+SOC) used 80 vCPU-seconds.", "A calculation may also rest on runs that weren't added for it."]}}